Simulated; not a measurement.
{"formula": "GeTe", "space_group": "Cmcm", "property": "spin–orbit splittings at the band edges", "method": {"name": "r²SCAN with spin–orbit coupling", "program": "dft", "known_error": "In our tests on 11 semiconductors with no atom heavier than tellurium, r²SCAN's split-off energies were typically 5% under the measured ones (in Carrier and Wei, arXiv:cond-mat/0403409), while its gaps are usually too narrow, and its spin splittings have had only one test against measurement (Sakano et al., arXiv:1205.3005)."}, "notes": ["The bands, and so the gap, were made self-consistent with spin–orbit coupling, with no atom moved.", "The crystal has an inversion, which with time reversal keeps every level twofold, so no band's spins are split.", "Coordinates of k are in the reciprocal axes of the conventional cell."], "caution": "Some of these results are doubtful; see the notes after them.", "structure": {"cell": {"a": 4.216, "b": 12.279, "c": 4.269}, "sites": [["Ge", "4c", 0, 0.1479, 0.25], ["Te", "4c", 0, 0.3675, 0.25]], "relaxed_in": "r²SCAN+rVV10", "starting_structure": "a calculated one from the Open Quantum Materials Database"}, "values": {"r²SCAN_gap_without_the_coupling_eV": 0.22, "r²SCAN_gap_with_the_coupling_eV": 0.16, "valence_top_at": "near k = (0.39, 0.01, 0)", "conduction_bottom_at": "near k = (0.43, 0.99, 0)", "valence_spin_splitting_meV": 0, "valence_spin_splitting_coefficient_α_eV_Å": 0, "conduction_spin_splitting_meV": 0, "conduction_spin_splitting_coefficient_α_eV_Å": 0}, "measured": ["Measured on GeTe (distorted rock salt, R3m): band gap 0.6 eV.", "Measured on GeTe (R3m): optical gap 0.5 eV.", "Measured on GeTe (amorphous): optical gap 0.7 eV (298 K, Tauc extrapolation, optical absorption)."], "ground_state": {"method": "r²SCAN+rVV10", "program": "dft", "energy_above_hull_meV_per_atom": 83, "magnetic_order": "none"}, "notes_on_the_results": {"notes": ["In so narrow a gap the coupling may have inverted the bands, which this calculation doesn't check.", "Without the coupling, neither edge is a threefold level that lies clear of the other bands, so no split-off energy is given.", "The remaining notes are on the crystal's structure and ground state.", "The crystal lies 83 meV per atom above another structure of this formula, one from Alexandria in space group R-3m.", "Another structure of this formula, one from the Materials Project in space group R3m, lies 58 meV per atom below the crystal.", "In r²SCAN+rVV10, a gap as narrow as this crystal's is often half the real one, or less."]}, "run_times": {"this_property": ["r²SCAN single point, 2 runs (4 atoms): 5 s (120 k-points) and 9 s (324 k-points) on 4 vCPUs (AMD EPYC).", "r²SCAN single point with band energies, 6 runs (4 atoms, 216 k-points): from 7 s (bands at 68 k-points) to 13 s (bands at 188 k-points) on 4 vCPUs (AMD EPYC), summing to 52 s.", "r²SCAN+SOC single point with band energies (4 atoms, 160 k-points, with a search for the band edges over many further k-points): 7 s on 16 vCPUs (AMD EPYC).", "Together these used 6.3 vCPU-minutes."]}}